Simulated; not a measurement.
{"material": "amorphous Si₅₃Al₃₇La₁₀ oxide", "family": "silicate glasses and oxynitrides", "design": {"base": "Si", "second": "La", "second_percent": 10, "third": "Al", "third_percent": 37, "fourth": null, "fourth_percent": 0, "nitrogen": 0}, "nominal_atomic_percent": {"Al": 13.38, "La": 3.62, "O": 63.83, "Si": 19.17}, "method": "One cell of this glass, which learned potentials quenched from the melt and DFT then relaxed. One cell's values scatter about the glass's. Springs kept the hot anions from pairing. So fast a quench leaves more disorder than a real glass has, and the composition may really crystallise or unmix. VASP then calculated the cells in r²SCAN+rVV10 at one k-point, without spin. A cell counts as relaxed if no force is over 0.15 eV/Å. A learned potential proposes how the ions follow a strain or a field, and directions in which it slides are pinned. That can leave one cell's modulus a fifth too high. The moduli are Voigt's averages, an upper bound. Neighbours are counted within 1.32 times the cation's usual distance to its three nearest anions, and their means are over the cations. The mean bond length averages each kind of bond's median. The formation energy is from the elements' crystals and molecules, whose runs had their own cutoff and k-meshes, with no correction. The electrons' responses are plain r²SCAN's. The spectrum is of independent electrons on a finer mesh, with the empty bands raised by HSE06's shift. Tauc's line is fitted where α is 30,000 to 200,000 per cm, and no gap is given where it ends well below the cells' lowest transitions. The index is at 633 nm, from ε∞ in a finite field, with that spectrum's dispersion.", "check_against_measurements": {"summary": "Against measurements on dense films and bulk glasses of oxides and oxynitrides, this method's mean error, and its root-mean-square error in a change, were: density 1% low and 5% (45 cases); Young's modulus 18% low and 21% (29 cases); index 1% high and 3% (34 cases); dielectric constant κ 3% low and 37% (76 cases); Tauc gap 13% low and 23% (31 cases, and 1 with no value). Over amorphous materials of all sorts, they were 1% high and 2% for 50 bond lengths, and 1% high and 13% for 53 coordination numbers. No formation energy or thermal conductivity was compared.", "properties": {"density": {"bar": "met", "least_change_taken_as_resolved": "12%"}, "Young's modulus": {"bar": "missed, with an error in a change of 21% (23% among films), against a bar of 11% and 64% for predicting no change", "least_change_taken_as_resolved": "26%"}, "refractive index": {"bar": "missed, with an error in a change of 4.1% among films, against a bar of 3.5% and 19% for predicting no change", "least_change_taken_as_resolved": "7%"}, "dielectric constant κ": {"bar": "missed, with an error in a change of 37% (45% among films), against a bar of 15% and 90% for predicting no change", "least_change_taken_as_resolved": "57%"}, "Tauc gap": {"bar": "missed, with an error in a change of 23%, against a bar of 9% and 39% for predicting no change", "least_change_taken_as_resolved": "26%"}, "mean bond length": {"bar": "missed, with an error in a change of 2.7% among films, against a bar of 2% and 22% for predicting no change", "least_change_taken_as_resolved": "4%"}, "mean coordination number": {"bar": "missed, with an error in a change of 13% (15% among films), against a bar of 10% and 69% for predicting no change", "least_change_taken_as_resolved": "17%"}}}, "atoms_in_the_cell": {"Al": 13, "La": 3, "O": 62, "Si": 19}, "density_g_per_cm3": 2.824, "youngs_modulus_gpa": 83.173, "mean_coordination": 4.343, "mean_bond_length_angstrom": 1.805, "formation_energy_ev_per_atom": -3.104, "static_dielectric_constant": 6.285, "refractive_index": 1.566, "tauc_gap_ev": 6.752, "bulk_modulus_gpa": 66.671, "shear_modulus_gpa": 32.185, "electronic_dielectric_constant": 2.424, "hse06_gap_between_levels_at_gamma_ev": 5.483, "failures": [], "structure_from_the_learned_potential": {"cubic_cell_side_angstrom": 11.05, "positions_angstrom": {"Al": [[2.68, 5.312, 2.3], [4.823, 0.996, 5.376], [9.402, 6.778, 0.927], [5.18, 9.896, 10.748], [4.708, 3.924, 9.444], [2.066, 10.487, 6.846], [4.381, 7.8, 1.61], [2.184, 0.472, 10.095], [4.661, 5.229, 7.067], [2.225, 1.047, 4.56], [8.905, 10.184, 7.356], [6.826, 7.08, 5.795], [10.857, 4.335, 1.265]], "La": [[10.848, 9.494, 9.742], [2.189, 6.391, 9.96], [6.799, 10.872, 1.992]], "O": [[1.827, 10.705, 8.589], [6.793, 7.197, 9.548], [1.253, 8.155, 0.093], [1.064, 2.74, 7.609], [1.437, 4.928, 1.139], [1.131, 10.9, 0.33], [3.763, 0.199, 10.759], [8.11, 3.157, 4.199], [8.255, 9.433, 8.825], [9.217, 7.916, 10.609], [1.761, 8.854, 6.344], [1.5, 2.735, 5.072], [3.315, 0.093, 5.69], [9.861, 5.252, 10.998], [5.583, 5.958, 5.927], [5.65, 3.973, 7.959], [6.796, 4.067, 2.095], [10.856, 6.897, 6.338], [10.797, 2.641, 0.891], [3.779, 2.251, 4.5], [0.612, 4.488, 9.427], [2.624, 7.179, 2.102], [10.043, 2.4, 5.845], [4.387, 7.053, 11.016], [9.479, 0.648, 8.149], [6.124, 8.702, 5.776], [10.261, 0.212, 1.911], [5.662, 4.438, 10.762], [4.427, 6.279, 8.578], [4.722, 9.509, 1.381], [10.858, 6.989, 1.892], [7.235, 1.901, 8.872], [10.455, 9.339, 7.331], [0.909, 7.7, 8.569], [7.948, 7.097, 1.725], [5.533, 7.301, 2.759], [8.383, 2.024, 1.889], [9.449, 3.131, 9.327], [2.998, 4.229, 9.06], [6.122, 0.423, 10.903], [8.127, 10.418, 5.834], [6.934, 9.225, 0.098], [5.601, 1.595, 6.759], [1.673, 0.673, 2.976], [7.73, 3.175, 6.733], [9.594, 5.596, 8.33], [7.369, 9.151, 3.472], [7.636, 6.691, 4.3], [9.412, 4.91, 5.778], [0.973, 9.302, 2.45], [0.922, 0.578, 5.963], [4.236, 4.804, 1.831], [9.124, 0.929, 10.686], [2.533, 4.734, 3.892], [4.602, 2.214, 9.518], [8.217, 7.129, 6.859], [5.968, 0.042, 4.397], [4.783, 8.913, 9.352], [5.004, 2.327, 1.157], [3.397, 4.245, 6.352], [9.493, 4.461, 2.375], [1.777, 2.126, 10.043]], "Si": [[5.428, 3.965, 1.229], [10.029, 4.614, 9.484], [8.815, 3.443, 5.612], [6.505, 2.599, 7.584], [5.173, 7.355, 9.581], [7.105, 7.447, 3.029], [1.127, 7.887, 1.685], [0.507, 8.158, 7.046], [4.862, 1.424, 10.846], [9.718, 1.503, 1.06], [0.825, 10.839, 1.943], [6.901, 9.82, 4.982], [0.498, 2.127, 6.249], [7.765, 8.442, 10.005], [2.93, 3.654, 4.962], [9.468, 6.169, 6.792], [8.8, 1.64, 9.213], [8.214, 3.534, 2.636], [1.667, 3.294, 9.01]]}}, "structure_relaxed_by_dft": {"cubic_cell_side_angstrom": 11.047, "positions_angstrom": {"Al": [[2.673, 5.318, 2.305], [4.822, 0.997, 5.381], [9.4, 6.778, 0.923], [5.184, 9.892, 10.738], [4.706, 3.942, 9.443], [2.07, 10.477, 6.842], [4.369, 7.805, 1.615], [2.191, 0.465, 10.09], [4.674, 5.218, 7.061], [2.23, 1.047, 4.565], [8.9, 10.178, 7.35], [6.824, 7.076, 5.781], [10.856, 4.346, 1.268]], "La": [[10.838, 9.51, 9.735], [2.186, 6.392, 9.959], [6.782, 10.885, 1.986]], "O": [[1.835, 10.695, 8.584], [6.805, 7.185, 9.562], [1.237, 8.145, 0.092], [1.052, 2.749, 7.61], [1.438, 4.941, 1.133], [1.141, 10.894, 0.331], [3.773, 0.194, 10.747], [8.099, 3.15, 4.202], [8.255, 9.429, 8.821], [9.225, 7.926, 10.615], [1.756, 8.851, 6.324], [1.516, 2.722, 5.082], [3.318, 0.098, 5.696], [9.852, 5.257, 10.996], [5.606, 5.933, 5.919], [5.654, 3.968, 7.96], [6.788, 4.069, 2.109], [10.848, 6.893, 6.329], [10.8, 2.653, 0.892], [3.794, 2.256, 4.498], [0.607, 4.488, 9.433], [2.621, 7.182, 2.1], [10.048, 2.401, 5.827], [4.386, 7.056, 11.019], [9.477, 0.644, 8.146], [6.105, 8.689, 5.746], [10.268, 0.226, 1.921], [5.657, 4.45, 10.768], [4.445, 6.251, 8.586], [4.717, 9.508, 1.374], [10.847, 6.982, 1.9], [7.229, 1.897, 8.893], [10.45, 9.335, 7.327], [0.911, 7.698, 8.562], [7.938, 7.089, 1.708], [5.526, 7.289, 2.752], [8.382, 2.03, 1.887], [9.447, 3.13, 9.326], [2.994, 4.226, 9.06], [6.126, 0.429, 10.897], [8.119, 10.401, 5.828], [6.935, 9.233, 0.094], [5.6, 1.583, 6.769], [1.689, 0.676, 2.974], [7.74, 3.148, 6.749], [9.582, 5.6, 8.328], [7.353, 9.151, 3.452], [7.643, 6.7, 4.288], [9.391, 4.908, 5.779], [0.966, 9.301, 2.449], [0.925, 0.571, 5.967], [4.227, 4.799, 1.848], [9.13, 0.928, 10.688], [2.508, 4.733, 3.894], [4.606, 2.228, 9.517], [8.208, 7.141, 6.849], [5.963, 0.045, 4.395], [4.804, 8.904, 9.339], [5.005, 2.33, 1.162], [3.4, 4.245, 6.353], [9.49, 4.462, 2.376], [1.772, 2.117, 10.04]], "Si": [[5.422, 3.971, 1.238], [10.02, 4.618, 9.481], [8.808, 3.434, 5.615], [6.504, 2.589, 7.597], [5.183, 7.343, 9.585], [7.1, 7.445, 3.014], [1.121, 7.882, 1.687], [0.507, 8.154, 7.038], [4.862, 1.431, 10.842], [9.723, 1.513, 1.063], [0.833, 10.839, 1.943], [6.892, 9.814, 4.968], [0.497, 2.12, 6.252], [7.77, 8.441, 10.006], [2.935, 3.655, 4.959], [9.457, 6.172, 6.787], [8.8, 1.637, 9.215], [8.209, 3.537, 2.641], [1.66, 3.293, 9.013]]}}, "run_times": ["melt and quench on the learned potential PET-MAD-S 1.6 (with VASP's single points, to correct its pressure), 6 runs (97 to 102 atoms): 3,992 to 4,408 s each on 4 vCPUs (Intel Xeon).", "r²SCAN+rVV10 relaxation in VASP, 6 runs (97 to 102 atoms): 222 to 847 s each on 16 vCPUs (AMD EPYC, Intel Xeon).", "r²SCAN response to a field in VASP, 4 runs (97 to 102 atoms): 985 to 1,653 s each on 16 vCPUs (AMD EPYC, Intel Xeon).", "r²SCAN+rVV10 force constants in VASP, 4 runs (97 to 102 atoms): 397 to 529 s each on 16 vCPUs (AMD EPYC, Intel Xeon).", "r²SCAN+rVV10 elastic constants in VASP, 6 runs (97 to 102 atoms): 589 to 1,686 s each on 16 vCPUs (AMD EPYC, Intel Xeon).", "HSE06 levels in VASP, 4 runs (97 to 102 atoms): 71 to 345 s each on 16 vCPUs (AMD EPYC, Intel Xeon).", "r²SCAN optical spectrum in VASP, 4 runs (97 to 102 atoms): 355 to 450 s each on 16 vCPUs (AMD EPYC).", "r²SCAN response to a field in VASP (again, by damped steps, as the Born charges had missed their sum rule) (102 atoms): 1,210 s on 16 vCPUs (AMD EPYC)."]}